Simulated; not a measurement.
{"formula": "CaTi2O4", "space_group": "Cmcm", "property": "electric field gradients and quadrupole couplings", "method": {"name": "r²SCAN+U (U = 1.4 eV on Ti)", "program": "dft", "known_error": "In our tests on 74 crystals, none a known magnet or with a U, 83 quadrupole couplings lay typically 10% from the measured ones, but small ones can be far off, and in four salts with nearly degenerate d orbitals Fe's Mössbauer splittings were mostly 1.6 to 3 times too large."}, "notes": ["The gradients are for atoms at rest. Vzz is the tensor's principal value of largest size. A coupling is the size of eQVzz/h, for the isotope's tabulated quadrupole moment Q (Stone, IAEA, INDC(NDS)-0833, 2021). A site's number counts its element's sites in the structure's order.", "The gradients are those of the magnetic state, whose order, uneven filling of the orbitals or slight distortion can give a site a gradient or an asymmetry that the structure's symmetry forbids. Where it makes a site's atoms differ, the largest is given. An NQR line leaves out the hyperfine field of that order, which would split it.", "The remaining notes are on the crystal's structure and ground state.", "r²SCAN+U can choose the wrong magnetic order, or give one to a crystal that really has none.", "A U can give moments to a compound with one d electron that really has none, as it does the metal SrVO₃, and VO₂, whose ions really pair."], "caution": "The crystal's structure or ground state is in some doubt; see the notes after the results.", "values": {"sites": {"Ca": {"Vzz_1e21_V_per_m2": 2.16, "asymmetry": 0.46, "isotope": "43Ca", "quadrupole_coupling_size_MHz": 2.13, "highest_NQR_line_MHz": 0.448}, "Ti": {"Vzz_1e21_V_per_m2": 1.26, "asymmetry": 0.05, "Vzz_axis": "towards a neighbouring O", "isotope": "49Ti", "quadrupole_coupling_size_MHz": 7.54, "highest_NQR_line_MHz": 1.61}, "O1": {"Vzz_1e21_V_per_m2": 0.7, "asymmetry": 0.64, "isotope": "17O", "quadrupole_coupling_size_MHz": 0.431, "highest_NQR_line_MHz": 0.121}, "O2": {"Vzz_1e21_V_per_m2": -1.35, "asymmetry": 0.18, "isotope": "17O", "quadrupole_coupling_size_MHz": 0.838, "highest_NQR_line_MHz": 0.25}, "O3": {"Vzz_1e21_V_per_m2": -1.63, "asymmetry": 0.33, "isotope": "17O", "quadrupole_coupling_size_MHz": 1.01, "highest_NQR_line_MHz": 0.296}}}, "structure": {"cell": {"a": 3.094, "b": 10.024, "c": 9.987}, "sites": [["Ca", "4c", 0, 0.1142, 0.25], ["Ti", "8f", 0, 0.368, 0.0678], ["O", "4a", 0, 0, 0], ["O", "4c", 0, 0.4408, 0.25], ["O", "8f", 0, 0.2722, 0.6072]], "relaxed_in": "r²SCAN+U (U = 1.4 eV on Ti)", "starting_structure": "a measured one from the Crystallography Open Database"}, "ground_state": {"method": "r²SCAN+U", "program": "dft", "energy_above_hull_meV_per_atom": 0, "magnetic_order": "antiferromagnetic"}, "notes_on_the_results": {"notes": ["The remaining notes are on the crystal's structure and ground state.", "Only estimates put some other structures of this formula higher, so one may still be lower. They rest on stored DFT results in the DFT code's r²SCAN+U+rVV10, shifted by a fit to the scale of the DFT code's r²SCAN+U. Only the shift depends on structures that a learned potential relaxed.", "The lowest calculated mixture of competing phases rests on the fitted energy of Ti, with which that metal's compounds are usually off by 0.1 eV for each of its atoms, and seldom by over 0.3. Alloys and other metal-rich compounds of Ti are left out in r²SCAN+U, and one of them might lower the mixture.", "The electrons with a U may settle in several states, and this is the lowest that a search found in this cell."]}, "run_times": {"this_property": ["r²SCAN+U single point with electric field gradients (28 atoms, 120 k-points, spin-polarised): 26 s on 16 vCPUs (Intel Xeon)."]}}